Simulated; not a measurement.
{"formula": "BiAlO3", "space_group": "R-3c", "property": "refractive index and optical absorption", "method": {"name": "r²SCAN with spin–orbit coupling, by independent particles, with the shift that would give HSE06's gap without the coupling, and without excitons, local fields or phonons", "program": "dft", "known_error": "In our tests it missed 15 measured gaps of compounds of Tl, Pb or Bi by 0.4 eV on average, mostly too low, and eight refractive indices were 4% too high."}, "notes": ["Each transition is smeared by 0.1 eV, which limits how well an onset is placed.", "The remaining notes are on the crystal's structure and ground state.", "With spin–orbit coupling a gap in r²SCAN is usually too narrow, so it needn't be nearer the real one than the gap without."], "caution": "The crystal's structure or ground state is in some doubt; see the notes after the results.", "values": {"refractive_index_at_long_wavelengths": 2.55, "electronic_permittivity": 6.51, "refractive_index_at_589_nm": 2.73, "refractive_index_at_589_nm_by_polarisation": {"across c": 2.71, "along c": 2.77}, "birefringence_at_long_wavelengths": 0.026, "birefringence_at_589_nm": 0.059, "abbe_number": 10, "onset_of_direct_absorption_at_1_per_μm_eV": 3.15, "onset_above_band_gap_eV": 0.1, "onset_of_direct_absorption_at_10_per_μm_eV": 3.22, "direct_absorption_at_589_nm_per_μm": 0, "efficiency_of_an_ideal_solar_cell_0.5_μm_thick_by_direct_absorption_percent": 3.0}, "structure": {"cell": {"a": 5.361, "c": 12.957}, "sites": [["Bi", "6a", 0, 0, 0.25], ["Al", "6b", 0, 0, 0], ["O", "18e", 0.4424, 0, 0.25]], "relaxed_in": "r²SCAN", "starting_structure": "a calculated one from the Open Quantum Materials Database"}, "ground_state": {"method": "r²SCAN", "program": "dft", "energy_above_hull_meV_per_atom": 83, "magnetic_order": "none"}, "notes_on_the_results": {"notes": ["Every transition is moved up by 0.55 eV, which without the coupling would make the least direct gap 3.69 eV, as in HSE06. The coupling narrows r²SCAN's least direct gap by 0.55 eV, to 2.59 eV, which the shift makes 3.15 eV. It narrows r²SCAN's band gap by 0.53 eV, and the same change turns the 3.57 eV in HSE06 into 3.04 eV.", "Up to 10 eV, the mean ε₂, smoothed by 0.1 eV, has peaks of 7.8 at 4.3 eV, 9.1 at 5.0 eV and 7.5 at 7.5 eV.", "Sunlight (AM1.5G) offers 1.6 mA/cm² above the band gap of 3.04 eV, of which a film 500 nm thick on a mirror, with no reflection at its front, absorbs 1.2 by direct transitions. With only the radiative loss of a perfect absorber with that gap, a film's efficiency would be 3.0%.", "Without the coupling, by the same functional and shift, absorption would reach 1 per μm at 3.69 eV, which is 0.12 eV above its band gap of 3.57 eV; the index at 589 nm would be 2.55; the Abbe number would be 17.0; a film's efficiency would be 0.6%.", "The remaining notes are on the crystal's structure and ground state.", "Another structure of this formula, one built by analogy with a form of BiGaO₃, in space group Pcca, lies 37 meV per atom below the crystal.", "Another structure of this formula, a measured one (COD 4002369) in space group R3c, lies 30 meV per atom below the crystal.", "Without spin–orbit coupling, a wide gap in r²SCAN of an oxide of Bi is typically within about 10% of the measured edge of absorption."]}, "run_times": {"this_property": ["r²SCAN single point (10 atoms, 108 k-points): 5 s on 4 vCPUs (AMD EPYC).", "HSE06 single point with band energies (10 atoms, 108 k-points, bands at 3 k-points): 13 s on 16 vCPUs (AMD EPYC).", "r²SCAN+SOC single point with band energies (10 atoms, 108 k-points, with a search for the band edges over many further k-points): 7 s on 16 vCPUs (AMD EPYC).", "r²SCAN+SOC single point with independent-particle optics (10 atoms, 5×5×5 k-mesh, 25×25×25 k-mesh for the optics, 126 bands): 6.3 min on 16 vCPUs (AMD EPYC).", "r²SCAN single point with independent-particle optics (10 atoms, 5×5×5 k-mesh, 25×25×25 k-mesh for the optics, 63 bands): 48 s on 16 vCPUs (AMD EPYC).", "r²SCAN single point with independent-particle optics (10 atoms, 196 k-points, 98-point k-mesh for the optics, 63 bands, k·p interpolation between the k-points): 24 s on 4 vCPUs (AMD EPYC).", "Together these used 2.0 vCPU-hours."]}}